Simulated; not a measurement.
{"formula": "Ti2In5", "space_group": "P4/mbm", "property": "surface energy and work function", "of": {"face": "(1 0 0)", "termination": "half a plane of In, with In at 0.64 Å and Ti at 1.80 Å beneath it as cut"}, "method": {"name": "r²SCAN on a slab", "program": "dft", "known_error": "In our r²SCAN tests on four faces of Fe and Ni, work functions were 0.25 to 1.0 eV too low, and Fe's mean surface energy matched measurement; other magnets' are untested."}, "notes": ["The slab was started in the crystal's magnetic order, and no other was tried at the face.", "The surface stress is rough: in our test on one face of a metal, it went from 0.8 to 1.9 N/m with the mesh and the thickness.", "The moments are sizes, for each element's outermost atoms, however deep those lie. Each is within a sphere whose radius is about 0.4 of its atom's shortest bond, so a change in that bond at the face changes the value by that alone.", "The cut leaves half of one plane on each side, and a face that ends in a whole plane can have very different values.", "The cut breaks 19.9 Ti–In (2.96 to 3.08 Å) and 13.3 In–In (3.01 to 3.07 Å) bonds per nm², for the two new faces together.", "The slab is bare and stoichiometric. A learned potential (PET-OMat) chose its cut and starting positions, from which r²SCAN relaxed it. A reconstruction may have been missed, and no other thickness was tried.", "The remaining notes are on the crystal's structure and ground state.", "r²SCAN can give a metal moments that are too large, or that the real one lacks, and can choose the wrong order."], "structure": {"cell": {"a": 10.026, "c": 3.004}, "sites": [["Ti", "4g", 0.1798, 0.6798, 0], ["In", "2c", 0, 0.5, 0.5], ["In", "8j", 0.064, 0.207, 0.5]], "relaxed_in": "r²SCAN", "starting_structure": "a measured one from the Crystallography Open Database", "slab": {"atoms": 56, "thickness_A": 20.1, "surface_cell": {"a": 3.0, "b": 20.05, "gamma": 90.0}}}, "values": {"surface_energy_J_per_m2": 1.03, "work_function_eV": 4.14, "tensile_surface_stress_averaged_over_directions_N_per_m": 1.2, "outer_atoms_move_out_from_slab_middle_A": {"In": 0.12}, "moment_within_spheres_of_topmost_atoms_μB": {"Ti": 1.04}, "their_moment_within_spheres_in_the_crystal_μB": {"Ti": 0.81}}, "ground_state": {"method": "r²SCAN", "program": "dft", "energy_above_hull_meV_per_atom": 0, "magnetic_order": "antiferromagnetic"}, "notes_on_the_results": {"notes": ["Another cut of this face gives 1.05 J/m², as the mean of its two sides."]}, "run_times": {"this_property": ["The learned potential PET-OMat, first guess at the structure, which DFT may not use (14 atoms): 11 s on 4 vCPUs (AMD EPYC).", "The learned potential PET-OMat, screening and relaxations of candidate slabs, 3 runs (at most 96 atoms): from 45 s (1 face) to 2.0 min (9 faces) on 16 vCPUs (Intel Xeon), summing to 3.5 min.", "r²SCAN relaxation in a fixed cell, 6 runs (spin-polarised, cell with vacuum): from 4.2 min (28 atoms, 36 k-points, 3 steps) to 67 min (56 atoms, 24 k-points, 5 steps) on 16 vCPUs (AMD EPYC), summing to 3.0 h.", "r²SCAN single point, 2 runs (56 atoms, 36 k-points, spin-polarised, cell with vacuum): 10 to 12 min each on 32 vCPUs.", "r²SCAN single point, 8 runs (spin-polarised): from 2.0 min (14 atoms, 756 k-points) to 33 min (56 atoms, 54 k-points, cell with vacuum) on 16 vCPUs, summing to 70 min.", "Together these used 80 vCPU-hours.", "These runs were for 6 cuts of its faces together."]}}